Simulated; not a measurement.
{"formula": "SrCuInS3", "space_group": "P2_1/m", "property": "point defect", "of": {"defect": "In on Sr's site"}, "method": {"name": "r²SCAN supercell at one k-point, searched from several starting structures in PBEsol, corrected for its size, and set against HSE06's band edges", "program": "VASP 6.6.1, with our DFT code for the band edges and the permittivity, and pydefect 0.10.1 for the correction"}, "notes": ["Charges from +1 to −1 were calculated, in a supercell of 48 atoms whose images lie 10.2 Å apart. There, at one mean-value k-point, away from Γ, VASP relaxed ten defect structures with PBEsol, and then, with r²SCAN, the best at each charge that the defect held. A relaxation stops, often at its first step in the second functional, once it is predicted to gain under 4 meV more in the first or 8 meV in the second, and that gain is counted. One that runs out of steps may have up to 50 meV left. The size correction (after Kumagai and Oba) uses a static permittivity of 12 to 21 by axis.", "Only the nearest neighbours are listed, so longer bonds may be left out.", "The remaining notes are on the crystal's structure and ground state.", "r²SCAN puts Cu's and Ag's filled d levels too high, so such a compound's gap is typically 0.6 to 1.1 eV too narrow, and can close."], "caution": "Some of these results are doubtful; see the notes after them.", "values": {"host_band_gap_eV": 1.67, "stable_charges": [0, -1], "further_charges_may_be_stable": true, "transition_levels": [{"charges": "0/-1", "above_valence_band_eV": null, "below_conduction_band_eV": null}], "formation_energy_with_fermi_level_at_valence_band_top_eV": {"0": null, "-1": 1.56}, "formation_energy_with_fermi_level_in_mid_gap_eV": 0.72, "growth_for_these_energies": {"favours_the_defect": "most", "chemical_potentials_from_elements_at_0_K_eV": {"In": -0.56, "Sr": -3.93}, "in_equilibrium_with": ["the phases into which the crystal would decompose, in its place", "elemental Cu", "solid SrS from the Materials Project", "solid CuInS₂ from the Materials Project", "solid SrIn₂S₄ from the Materials Project"]}, "opposite_growth": {"chemical_potentials_from_elements_at_0_K_eV": {"In": -1.31, "Sr": -4.33}, "in_equilibrium_with": ["the phases into which the crystal would decompose, in its place", "solid SrS from the Materials Project", "solid CuInS₂ from the Materials Project", "solid Cu₂InS₃ from Alexandria"], "adds_to_formation_energy_eV": 0.35}}, "structure": {"cell": {"a": 8.117, "b": 3.914, "c": 8.478, "beta": 104.28}, "sites": [["Sr", "2e", 0.1881, 0.25, 0.2435], ["Cu", "2e", 0.0696, 0.25, 0.5795], ["In", "2e", 0.667, 0.25, 0.1561], ["S", "2e", 0.1117, 0.25, 0.8631], ["S", "2e", 0.56, 0.25, 0.8422], ["S", "2e", 0.7754, 0.25, 0.4702]], "relaxed_in": "r²SCAN", "starting_structure": "a calculated one from the Open Quantum Materials Database"}, "ground_state": {"method": "r²SCAN", "program": "our DFT code", "energy_above_hull_meV_per_atom": 48, "magnetic_order": "none"}, "notes_on_the_results": {"notes": ["Aligned by the mean electrostatic potential, HSE06's valence-band top lies 0.66 eV below r²SCAN's, and its conduction-band bottom 0.01 eV above r²SCAN's, whose gap is 1.00 eV with the supercell's settings. Unless it is said below, a deep level stays put while those edges move, so its depth changes by that edge's shift.", "The level (0/−1) isn't settled: at a charge of 0, the search for a trapped hole found only one that has at most a quarter of its orbital on any one atom, and whose depth this method can't give. It isn't known whether the defect can turn positive.", "At a charge of −1, it has 3 Cu at 3.11 to 3.44 Å, 7 S at 3.13 to 3.18 Å and 2 Sr at 3.82 Å, where Sr had 7 S at 3.05 to 3.13 Å, 3 Cu at 3.22 to 3.46 Å and 2 Sr at 3.91 Å.", "These energies put the crystal 48 meV per atom above its competing phases of other formulas, so it is taken as level with them, which narrows the chemical potentials' range or fixes them.", "These further numbers aren't settled. At a charge of 0 the search for a trapped hole found one that is bound by 0.24 eV, but only 19% of it lies on its leading atom. The distortion that traps the hole costs 0.27 eV, so that its light would peak at 1.15 eV.", "By a count of its electrons it could be a donor, but no run at a positive charge gave a state that is counted. r²SCAN's valence band lies above HSE06's, and may cover a donor level. So any level near that band may be wrong, and a positive charge may be stable.", "These numbers aren't settled, and are only for information. With the Fermi level at the valence-band top, the formation energy came out at 1.49 eV or less at a charge of 0. A bound isn't a run's energy, but that of the next charge with a weakly bound carrier added.", "With the Fermi level less than 0.11 eV below the conduction-band bottom its energy is below zero, so it would form until it had pushed the Fermi level back."], "on_the_method": {"known_error": "This sort of defect wasn't checked systematically, but donors' levels deeper than 0.1 eV were 0.4 eV from measured ones on average, and anion vacancies' 0.6 eV; formation energies were 0.5 eV off for Schottky and Frenkel pairs, nearly all in halides, and a like calculation of neutral oxygen vacancies was 0.8 eV off."}}, "run_times": {"this_property": ["Our DFT code, r²SCAN single point (12 atoms, 36 k-points): 11 s on 4 vCPUs (Intel Xeon).", "Our DFT code, HSE06 single point with band energies (12 atoms, 70 k-points, bands at 1 k-point): 97 s on 16 vCPUs (AMD EPYC).", "Our DFT code, r²SCAN single point with band energies (12 atoms, 72 k-points, bands at 4 k-points): 20 s on 4 vCPUs (Intel Xeon).", "Our DFT code, r²SCAN DFPT Γ-point phonons, permittivity and Born charges with their ground state (12 atoms, 80 k-points, further k-points of its own for the field's response): 91 s on 16 vCPUs (Intel Xeon).", "pydefect, finite-size charge corrections, 13 runs: 2 s each on 4 vCPUs (Intel Xeon), summing to 26 s.", "Its runs, timed or not, include those on the perfect crystal, and any on an element, but not those behind its hull of competing phases."]}}